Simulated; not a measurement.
{"formula": "La5Ga3", "space_group": "P4/ncc", "property": "magnetic ground state among collinear orders", "method": {"name": "r²SCAN", "program": "dft", "known_error": "On metals with no moment on V to Ni or in an f shell in our tests, it told rightly whether a magnet has a net moment or is an antiferromagnet in 4 of 7, gave moments to 7 of 18 that have no magnetic order, and made weak magnets' moments several times too large. Its competing phases and elements may have used one too. Put on one zero, their energies agreed within 0.13 meV per atom in nine of ten, but about one magnetic run in fifty ended in another state."}, "notes": ["The moments are spins alone, and a site's is that within a sphere whose radius is about 0.4 of its atom's shortest bond.", "A label such as La1 counts that element's sites, in the structure's order."], "caution": "Some of these results are doubtful; see the notes after them.", "values": {"magnetic_order": "ferromagnetic", "kind_of_order_is_decided_in_this_method": false, "net_moment_μB_per_formula_unit": 1.05, "magnetisation_T": 0.051, "site_moments_μB": {"La1": -0.04, "La2": 0.1}, "spin_polarisation_at_fermi_level_percent": -17, "list_of_orders": [{"order": "parallel spins", "energy_meV_per_magnetic_atom": 0}, {"order": "no moments", "energy_meV_per_magnetic_atom": 12.9}]}, "structure": {"origin_choice": 2, "cell": {"a": 8.071, "c": 14.77}, "sites": [["La", "4c", 0.25, 0.25, 0.2132], ["La", "16g", 0.0631, 0.5884, 0.103], ["Ga", "4c", 0.25, 0.25, 0.0028], ["Ga", "8f", 0.1338, 0.8662, 0.25]], "relaxed_in": "r²SCAN", "starting_structure": "a measured one from the Crystallography Open Database"}, "ground_state": {"method": "r²SCAN", "program": "dft", "energy_above_hull_meV_per_atom": 0}, "notes_on_the_results": {"notes": ["By their coarse meshes of k-points, the list's energies can be several meV off.", "The polarisation is averaged over about 0.1 eV, and is negative since it favours the minority spin.", "Learned potentials relaxed some other structures of this formula and put them higher, and DFT didn't calculate them, so one may still be lower.", "The magnetic order is undecided, since a rougher run with opposed spins, which are slight within the atomic spheres, ended near or below parallel spins and wasn't followed up. The values are for the lowest of the other states. DFT often gives a metal weak moments that the real one lacks, so this one's may not be real.", "No state is clearly lower than this one, of those found from ten collinear starts. The list's distances and energies, per magnetic atom, are from rougher runs with fewer k-points, on the structure relaxed from parallel spins. With the full k-points, and relaxed only where that promised a gain, the best other state lies 13.2 meV per magnetic atom higher. One rougher run, whose opposed spins are slight within the atomic spheres, ended 0.7 meV per magnetic atom above parallel spins, and isn't counted among the other states. So their lead may be smaller. The atoms that count as magnetic here are 4/5 of the La."]}}